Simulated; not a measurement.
{"formula": "ZnInON", "space_group": "Pmc2_1", "property": "surface energy and band edges", "of": {"face": "(0 1 1)", "terminations": ["O, with In at 0.99 Å beneath it as cut", "Zn, with O at 0.22 Å beneath it as cut"]}, "method": {"name": "r²SCAN on a slab", "program": "dft"}, "notes": ["The cut breaks 7.2 Zn–O (2.11 Å), 3.6 In–O (2.15 Å) and 3.6 Zn–N (1.98 Å) bonds per nm², for the two new faces together.", "The slab's two sides differ, so its energy and stress are their means, and any pair of numbers is in the order of the terminations.", "The slab is bare and stoichiometric. A learned potential (PET-OMat) chose its cut.", "The remaining notes are on the crystal's structure and ground state.", "The gap of an oxide of Zn, Cd, In or tetravalent Sn in r²SCAN is often half the real one."], "caution": "Some of these results are doubtful; see the notes after them.", "values": {"mean_surface_energy_J_per_m2": null, "ionisation_energy_eV": null, "electron_affinity_eV": null}, "structure": {"cell": {"a": 3.48, "b": 5.803, "c": 5.474}, "sites": [["Zn", "2a", 0, 0.1532, 0], ["In", "2b", 0.5, 0.3176, 0.4899], ["O", "2b", 0.5, 0.3267, 0.8824], ["N", "2a", 0, 0.1616, 0.3601]], "relaxed_in": "r²SCAN", "starting_structure": "a calculated one from the Open Quantum Materials Database", "slab": {"atoms": 40, "thickness_A": 19.9, "surface_cell": {"a": 3.48, "b": 7.98, "gamma": 90.0}}}, "ground_state": {"method": "r²SCAN", "program": "dft", "energy_above_hull_meV_per_atom": 58, "magnetic_order": "none"}, "notes_on_the_results": {"notes": ["As cut, the slab seems to have an electric field inside, from a polar cut or from charge that passes between its sides, and it wasn't relaxed. Another termination of this face needn't have one. Such a field tilts a slab's levels, and makes its energy depend on its thickness. So its figures are unreliable, and none is given as a value."], "on_the_method": {"known_error": "None applies, since it gives no value."}}, "run_times": {"this_property": ["The learned potential PET-OMat, first guess at the structure, which DFT may not use (8 atoms): 7 s on 4 vCPUs (AMD EPYC).", "The learned potential PET-OMat, screening and relaxations of candidate slabs, 4 runs (at most 128 atoms): from 35 s (1 face) to 5.0 min (13 faces) on 16 vCPUs, summing to 7.0 min.", "r²SCAN relaxation in a fixed cell, 7 runs (cell with vacuum): from 13 s (24 atoms, 35 k-points, 4 steps) to 2.0 min (80 atoms, 30 k-points, 5 steps) on 16 vCPUs (Intel Xeon), summing to 7.1 min.", "r²SCAN single point, 9 runs: from 13 s (8 atoms, 315 k-points) to 63 s (24 atoms, 54 k-points, cell with vacuum) on 4 vCPUs (Intel Xeon), summing to 4.4 min.", "r²SCAN single point, 20 runs: from 15 s (32 atoms, 54 k-points, cell with vacuum) to 6.0 min (80 atoms, 56 k-points, cell with vacuum) on 16 vCPUs (Intel Xeon), summing to 30 min.", "r²SCAN single point with band energies, 3 runs (cell with vacuum): from 47 s (32 atoms, 54 k-points, bands at 37 k-points) to 3.1 min (80 atoms, 56 k-points, bands at 16 k-points) on 16 vCPUs (Intel Xeon), summing to 4.7 min.", "r²SCAN single point with band energies, 2 runs (8 atoms, bands at 1 k-point): 9 s (160 k-points) and 14 s (250 k-points) on 4 vCPUs (Intel Xeon).", "HSE06 single point with band energies (8 atoms, 160 k-points, bands at 2 k-points): 25 s on 16 vCPUs (Intel Xeon).", "HSE06 single point, 3 runs (cell with vacuum): from 30 s (24 atoms, 15 k-points) to 2.4 min (48 atoms, 9 k-points) on 16 vCPUs (Intel Xeon), summing to 4.8 min.", "Together these used 15 vCPU-hours.", "These runs were for 7 cuts of its faces together."]}}